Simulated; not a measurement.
{"formula": "BiPtSbO6", "space_group": "P-31c", "property": "phonon spectrum", "method": {"name": "harmonic phonons by finite displacements in r²SCAN", "program": "The DFT code for the forces and phonopy 4.13 for the interpolation, with our own scripts for the force constants and sums", "known_error": "In our tests of r²SCAN on insulators without moments, the highest optical frequency at Γ, without any longitudinal shift, was typically 1.3% from the measured one (91 crystals) and the entropy at 298 K 1.2% (62), with nine in ten within about 6 and 4%, but one soft polar mode was 30% too low."}, "notes": ["The force constants are from frozen waves at 4 distinct wavevectors, on a superlattice that is at least 10 Å across.", "The LO–TO splitting is from Born charges and ε∞ found by perturbation theory with r²SCAN.", "The sums over the modes are given whether or not the crystal survives to each temperature, and leave out anharmonicity and thermal expansion.", "An instability between the calculated wavevectors could be missed, as could a weak one to a uniform strain.", "The Debye temperature is that of a Debye spectrum with the same mean frequency, and can lie far from the usual one, which rests on the sound waves.", "The dispersion's lines are in the reciprocal axes of the conventional cell, and run from Γ up to the wave that doubles the primitive cell. A point with * is interpolated, which is least sure for the lowest branches, and can make a real mode imaginary. At ζ = 0 the longitudinal modes have their shift for that direction.", "The vibrations are calculated without spin–orbit coupling, which can shift them with such heavy atoms.", "The remaining notes are on the crystal's structure and ground state.", "In our tests on compounds of Rh, Ir, Pd, Pt or Au with oxygen or a halogen, the gap in r²SCAN was typically 30 to 50% narrower than HSE06's, which may itself be too wide.", "With spin–orbit coupling a gap in r²SCAN is usually too narrow, so it needn't be nearer the real one than the gap without."], "structure": {"cell": {"a": 5.282, "c": 9.945}, "sites": [["Bi", "2b", 0, 0, 0], ["Pt", "2c", "1/3", "2/3", 0.25], ["Sb", "2d", "2/3", "1/3", 0.25], ["O", "12i", 0.0019, 0.3643, 0.6407]], "relaxed_in": "r²SCAN", "starting_structure": "a calculated one from the Alexandria database"}, "values": {"has_imaginary_modes": false, "highest_frequency_cm-1": 675, "optical_frequencies_at_gamma_cm-1": [79, 79, 83, 83, 94, 105, 105, 108, 143, 168, 177, 195, 198, 198, 229, 229, 272, 273, 273, 280, 280, 296, 301, 301, 321, 321, 331, 484, 484, 498, 498, 509, 509, 516, 533, 547, 554, 554, 581, 581, 587, 587, 589, 594, 595, 595, 631, 631, 642, 654, 667], "frequencies_at_zone_boundary_cm-1": {"M": [42, 70, 73, 75, 81, 84, 90, 94, 100, 113, 115, 124, 166, 174, 192, 196, 207, 216, 227, 253, 254, 257, 269, 274, 275, 296, 306, 319, 341, 344, 491, 492, 505, 512, 514, 518, 519, 523, 525, 562, 571, 580, 585, 585, 593, 597, 601, 603, 614, 626, 629, 637, 658, 660], "A": [47, 47, 47, 47, 69, 69, 100, 100, 100, 100, 149, 149, 173, 173, 213, 213, 213, 213, 241, 241, 275, 275, 275, 275, 313, 313, 313, 313, 320, 320, 497, 497, 497, 497, 519, 519, 519, 519, 538, 538, 587, 587, 587, 587, 592, 592, 617, 617, 617, 617, 646, 646, 664, 664], "L": [74, 74, 78, 78, 81, 81, 84, 84, 103, 103, 121, 121, 172, 172, 192, 192, 210, 210, 246, 246, 254, 254, 269, 269, 289, 289, 313, 313, 343, 343, 498, 498, 500, 500, 516, 516, 532, 532, 540, 540, 565, 565, 584, 584, 595, 595, 603, 603, 628, 628, 634, 634, 657, 657]}, "dispersion_cm-1": {"(ζ, 0, 0)": {"ζ = 0": [0, 0, 0, 79, 80, 83, 83, 94, 105, 108, 134, 143, 168, 177, 195, 198, 199, 229, 229, 272, 273, 280, 280, 282, 296, 301, 306, 321, 321, 331, 484, 486, 498, 509, 509, 516, 533, 547, 554, 554, 570, 581, 584, 587, 589, 594, 595, 595, 631, 631, 642, 648, 654, 667], "ζ = 1/4*": [36, 49, 68, 83, 84, 91, 95, 97, 100, 104, 127, 138, 147, 157, 201, 202, 207, 221, 242, 255, 257, 270, 278, 279, 284, 302, 303, 319, 333, 336, 495, 499, 505, 507, 508, 516, 525, 528, 536, 543, 567, 571, 575, 592, 595, 597, 599, 607, 623, 632, 639, 646, 660, 662], "ζ = 1/2": [42, 70, 73, 75, 81, 84, 90, 94, 100, 113, 115, 124, 166, 174, 192, 196, 207, 216, 227, 253, 254, 257, 269, 274, 275, 296, 306, 319, 341, 344, 491, 492, 505, 512, 514, 518, 519, 523, 525, 562, 571, 580, 585, 585, 593, 597, 601, 603, 614, 626, 629, 637, 658, 660]}, "(ζ, ζ, 0)": {"ζ = 0": [0, 0, 0, 79, 80, 83, 83, 94, 105, 108, 134, 143, 168, 177, 195, 198, 199, 229, 229, 272, 273, 280, 280, 282, 296, 301, 306, 321, 321, 331, 484, 486, 498, 509, 509, 516, 533, 547, 554, 554, 570, 581, 584, 587, 589, 594, 595, 595, 631, 631, 642, 648, 654, 667], "ζ = 1/3*": [77, 77, 78, 84, 86, 86, 92, 92, 113, 113, 113, 119, 167, 167, 188, 188, 190, 197, 241, 253, 253, 265, 280, 280, 289, 289, 304, 304, 342, 347, 491, 504, 504, 513, 520, 520, 525, 539, 539, 545, 546, 546, 561, 594, 596, 596, 601, 601, 629, 629, 639, 639, 641, 672], "ζ = 1/2": [42, 70, 73, 75, 81, 84, 90, 94, 100, 113, 115, 124, 166, 174, 192, 196, 207, 216, 227, 253, 254, 257, 269, 274, 275, 296, 306, 319, 341, 344, 491, 492, 505, 512, 514, 518, 519, 523, 525, 562, 571, 580, 585, 585, 593, 597, 601, 603, 614, 626, 629, 637, 658, 660]}, "(0, 0, ζ)": {"ζ = 0": [0, 0, 0, 79, 79, 83, 83, 105, 105, 108, 140, 143, 168, 177, 198, 198, 227, 229, 229, 272, 273, 273, 280, 280, 296, 301, 301, 321, 321, 331, 484, 484, 498, 498, 509, 509, 533, 542, 554, 554, 581, 581, 587, 587, 589, 594, 595, 595, 631, 631, 642, 654, 656, 667], "ζ = 1/4*": [24, 24, 36, 66, 66, 93, 93, 95, 104, 104, 144, 147, 169, 176, 203, 203, 224, 224, 230, 259, 273, 273, 278, 278, 305, 305, 307, 318, 318, 328, 489, 489, 500, 500, 509, 509, 535, 539, 539, 541, 584, 584, 588, 588, 590, 593, 602, 602, 627, 627, 643, 650, 660, 666], "ζ = 1/2": [47, 47, 47, 47, 69, 69, 100, 100, 100, 100, 149, 149, 173, 173, 213, 213, 213, 213, 241, 241, 275, 275, 275, 275, 313, 313, 313, 313, 320, 320, 497, 497, 497, 497, 519, 519, 519, 519, 538, 538, 587, 587, 587, 587, 592, 592, 617, 617, 617, 617, 646, 646, 664, 664]}}, "density_of_states": {"bin_width_cm-1": 40, "percent_of_modes": [0, 7, 12, 5, 4, 6, 10, 8, 4, 0, 0, 0, 11, 8, 11, 9, 5]}, "mean_frequency_cm-1": 359, "mean_frequency_by_element_cm-1": {"Bi": 94, "Pt": 199, "Sb": 234, "O": 450}, "debye_temperature_of_the_mean_frequency_K": 688, "widest_gap_cm-1": 134, "branch_groups": [{"branches": 30, "range_cm-1": [0, 350], "kinetic_energy_percent": {"O": 45, "Bi": 20, "Sb": 18, "Pt": 18}}, {"branches": 24, "range_cm-1": [484, 675], "kinetic_energy_percent": {"O": 94}}], "zero_point_energy_meV_per_atom": 66.7, "vibrational_free_energy_meV_per_atom": {"50 K": 66, "100 K": 64, "200 K": 54, "298 K": 36, "600 K": -53, "1000 K": -227}, "vibrational_entropy_J_per_K_mol_atoms": {"50 K": 1.9, "100 K": 6.0, "200 K": 13.8, "298 K": 20.6, "600 K": 35.5, "1000 K": 47.6}, "isochoric_heat_capacity_J_per_K_mol_atoms": {"50 K": 3.8, "100 K": 8.2, "200 K": 14.9, "298 K": 18.9, "600 K": 23.1, "1000 K": 24.2}, "isochoric_specific_heat_at_298_K_J_per_g_K": 0.273, "mean_on_site_force_constant_N_per_m": {"Bi": 133, "Pt": 706, "Sb": 541, "O": 218}, "rms_displacement_along_one_axis_at_298_K_Å": {"Bi": 0.075, "Pt": 0.058, "Sb": 0.062, "O": 0.085}, "rms_displacement_along_one_axis_at_0_K_Å": {"Bi": 0.031, "Pt": 0.026, "Sb": 0.03, "O": 0.055}, "rms_displacement_by_axis_at_298_K_Å": {"Bi": {"c": 0.074, "perpendicular to c": 0.076}, "Pt": {"c": 0.067, "perpendicular to c": 0.053}, "Sb": {"c": 0.072, "perpendicular to c": 0.056}, "O": {"c": 0.091, "perpendicular to c": 0.082}}}, "ground_state": {"method": "r²SCAN", "program": "dft", "energy_above_hull_meV_per_atom": 7, "magnetic_order": "none"}, "notes_on_the_results": {"notes": ["The optical frequencies at Γ are without the shift of the longitudinal modes, which takes none above the highest.", "The zone's boundary is listed only where a wave doubles the cell. The softest mode there has 40% of its kinetic energy on Bi, 24% on Sb, 21% on Pt and 14% on O."]}, "run_times": {"this_property": ["r²SCAN single point (18 atoms, 144 k-points): 15 s on 4 vCPUs (AMD EPYC).", "r²SCAN single point, 47 runs: from 14 s (18 atoms, 144 k-points) to 45 s (36 atoms, 72 k-points) on 16 vCPUs (AMD EPYC), summing to 24 min.", "r²SCAN DFPT permittivity and Born charges with their ground state (18 atoms, 75 k-points, further k-points of its own for the field's response): 16 s on 16 vCPUs (AMD EPYC).", "phonopy, phonon spectrum and thermal properties from given force constants (18 atoms): 6 s on 4 vCPUs (AMD EPYC).", "phonopy, phonon density of states from given force constants (18 atoms): 3 s on 4 vCPUs (AMD EPYC).", "phonopy, phonon dispersion from given force constants (18 atoms): 2 s on 4 vCPUs (AMD EPYC).", "Together these used 6.6 vCPU-hours."]}}